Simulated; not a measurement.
{"formula": "Ta4Nb3Mo4", "space_group": "C2/m", "property": "plasma frequency and Fermi velocity", "method": {"name": "r²SCAN", "program": "The DFT code and BoltzTraP2 26.3.1", "known_error": "In our tests on 28 metals, its plasma frequencies missed the measured ones by 13% in the median and were mostly too high, most of all in the magnets Fe and FeSn, at 1.7 and 2.6 times the measured."}, "notes": ["BoltzTraP2 interpolated the bands from 12740 irreducible k-points. The sums over the Fermi surface are at 300 K, without spin–orbit coupling. The plasma frequency is Drude's, unscreened. All electrons are taken to have one mean free path λ, which isn't calculated. Correlations that make electrons heavier are left out."], "structure": {"cell": {"a": 28.843, "b": 4.511, "c": 2.891, "beta": 94.02}, "sites": [["Ta", "4i", 0.0901, 0, 0.707], ["Ta", "4i", 0.273, 0, 0.2061], ["Nb", "2a", 0, 0, 0], ["Nb", "4i", 0.3638, 0, 0.8912], ["Mo", "4i", 0.1817, 0, 0.4469], ["Mo", "4i", 0.4549, 0, 0.6398]], "relaxed_in": "r²SCAN", "starting_structure": "a calculated one from the Alexandria database"}, "values": {"plasma_frequency_eV": 5.8, "rms_fermi_velocity_1e5_m_per_s": 5.05, "resistivity_times_mean_free_path_1e-16_ohm_m2": 8.09, "lowest_plasma_frequency_eV": 5.46, "highest_plasma_frequency_eV": 6.3, "resistivity_times_mean_free_path_along_best_axis_1e-16_ohm_m2": 7.09, "resistivity_times_mean_free_path_along_worst_axis_1e-16_ohm_m2": 9.04}, "ground_state": {"method": "r²SCAN", "program": "dft", "energy_above_hull_meV_per_atom": 58, "magnetic_order": "none"}, "notes_on_the_results": {"notes": ["The plasma frequency is 6.30 eV at 3° from c, 5.61 along b and 5.46 at 3° from the normal to the bc plane, with a root mean square of 5.80. On their own k-mesh, these sums have 0.86 states per eV and atom at the Fermi level.", "The resistivity times λ is 7.09 × 10⁻¹⁶ Ω m² at 5° from c, 8.40 along b and 9.04 at 5° from the normal to the bc plane, with a harmonic mean of 8.09."]}, "run_times": {"this_property": ["r²SCAN single point with band energies, 27 runs (11 atoms, 240 k-points): from 11 s (bands at 117 k-points) to 68 s (bands at 1,043 k-points) on 16 vCPUs, summing to 13 min.", "BoltzTraP2, band interpolation and Boltzmann transport, 4 runs (11 atoms): from 9 s (11 bands, 117 irreducible k-points) to 45 s (12 bands, 2,269 irreducible k-points) on 4 vCPUs (AMD EPYC), summing to 81 s.", "BoltzTraP2, band interpolation and Boltzmann transport, 2 runs (11 atoms, 12 bands): 2.2 min (6,261 irreducible k-points) and 11 min (12,740 irreducible k-points) on 32 vCPUs.", "Together these used 11 vCPU-hours."]}}